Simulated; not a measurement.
{"formula": "TlSc(SO4)2", "space_group": "P-3m1", "property": "electronic permittivity and Born charges", "method": {"name": "HSE06 perturbation theory, with the ions held, on the structure from r²SCAN", "program": "dft", "known_error": "In our tests of HSE06 on 19 crystals without moments, the electronic permittivity was typically 2% from the measured one, and at worst 35% too low."}, "notes": ["The indices and the reflectance, at normal incidence, hold well below the gap and above the vibrations, and the polarisability is by Clausius and Mossotti's relation. A single permittivity is a mean over directions, and the single index and the reflectance follow from the mean electronic permittivity. The principal indices are listed lowest first, and the birefringence is their spread.", "Tensors have x along a and y in the plane of a and b, and a Born tensor is that of the atom at its site's listed position, with a row for each direction of the field. An element's sites are numbered in the structure's order.", "The values leave out spin–orbit coupling.", "The remaining notes are on the crystal's structure and ground state.", "The gap in r²SCAN is typically 20 to 30% too narrow, by our tests."], "caution": "Some of these results are doubtful; see the notes after them.", "values": {"electronic_permittivity": 2.65, "refractive_index": 1.63, "principal_refractive_indices": [1.619, 1.632, 1.632], "birefringence": 0.013, "reflectance_below_the_gap": 0.057, "electronic_polarisability_Å3_per_formula_unit": 16.2, "electronic_permittivity_tensor": [[2.66, 0, 0], [0, 2.66, 0], [0, 0, 2.62]], "born_charges_e": [{"site": "Tl", "mean": 1.65, "tensor": [[1.63, 0, 0], [0, 1.63, 0], [0, 0, 1.68]]}, {"site": "Sc", "mean": 4.43, "tensor": [[4.5, 0, 0], [0, 4.5, 0], [0, 0, 4.29]]}, {"site": "S", "mean": 4.17, "tensor": [[4.41, 0, 0], [0, 4.41, 0], [0, 0, 3.7]]}, {"site": "O1", "mean": -1.48, "tensor": [[-1.22, 0, 0], [0, -1.22, 0], [0, 0, -2.01]]}, {"site": "O2", "mean": -1.91, "tensor": [[-2.66, 0.99, 0.9], [0.99, -1.51, -0.52], [0.68, -0.39, -1.56]]}]}, "structure": {"cell": {"a": 5.263, "c": 7.964}, "sites": [["Tl", "1a", 0, 0, 0], ["Sc", "1b", 0, 0, 0.5], ["S", "2d", "1/3", "2/3", 0.2775], ["O", "2d", "1/3", "2/3", 0.0957], ["O", "6i", 0.1811, 0.8189, 0.3431]], "relaxed_in": "r²SCAN", "starting_structure": "a calculated one from the Materials Cloud three-dimensional crystals database, as copied in the data set Massive Atomic Diversity"}, "ground_state": {"method": "r²SCAN", "program": "dft", "energy_above_hull_meV_per_atom": 9, "magnetic_order": "none"}, "notes_on_the_results": {"notes": ["The structure's stability wasn't tested in HSE06. In r²SCAN a vibration at Γ is imaginary, at 83i cm⁻¹.", "The remaining notes are on the crystal's structure and ground state.", "The crystal lies 9 meV per atom above another structure of this formula, one built by analogy with a form of TlScSe₂O₈, in space group C2/m."]}, "run_times": {"this_property": ["HSE06 single point (12 atoms, 18 k-points): 6 s on 16 vCPUs (Intel Xeon).", "HSE06 DFPT permittivity and Born charges with their ground state (12 atoms, 18 k-points, further k-points of its own for the field's response): 36 s on 16 vCPUs (Intel Xeon).", "Together these used 11 vCPU-minutes."]}}